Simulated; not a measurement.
{"formula": "Li2CuAs", "space_group": "P6_3/mmc", "property": "plasma frequency and Fermi velocity", "method": {"name": "r²SCAN", "program": "The DFT code and BoltzTraP2 26.3.1", "known_error": "In our tests on 28 metals, its plasma frequencies missed the measured ones by 13% in the median and were mostly too high, most of all in the magnets Fe and FeSn, at 1.7 and 2.6 times the measured."}, "notes": ["BoltzTraP2 interpolated the bands from 150 irreducible k-points. The sums over the Fermi surface are at 300 K, without spin–orbit coupling. The plasma frequency is Drude's, unscreened. All electrons are taken to have one mean free path λ, which isn't calculated. Correlations that make electrons heavier are left out."], "caution": "The crystal's structure or ground state is in some doubt; see the notes after the results.", "values": {"plasma_frequency_eV": 2.06, "rms_fermi_velocity_1e5_m_per_s": 5.57, "resistivity_times_mean_free_path_1e-16_ohm_m2": 67.4, "lowest_plasma_frequency_eV": 1.46, "highest_plasma_frequency_eV": 2.3, "resistivity_times_mean_free_path_along_best_axis_1e-16_ohm_m2": 52.0, "resistivity_times_mean_free_path_along_worst_axis_1e-16_ohm_m2": 166}, "structure": {"cell": {"a": 4.153, "c": 7.927}, "sites": [["Li", "4f", "1/3", "2/3", 0.5861], ["Cu", "2b", 0, 0, 0.25], ["As", "2c", "1/3", "2/3", 0.25]], "relaxed_in": "r²SCAN", "starting_structure": "a calculated one from the Materials Project"}, "ground_state": {"method": "r²SCAN", "program": "dft", "energy_above_hull_meV_per_atom": 0, "magnetic_order": "none"}, "notes_on_the_results": {"notes": ["The plasma frequency is 2.30 eV in the ab plane and 1.46 along c, with a root mean square of 2.06. On their own k-mesh, these sums have 0.077 states per eV and atom at the Fermi level.", "The resistivity times λ is 52.0 × 10⁻¹⁶ Ω m² in the ab plane and 166 along c, with a harmonic mean of 67.4.", "The remaining notes are on the crystal's structure and ground state.", "Learned potentials relaxed some other structures of this formula and put them higher, and DFT didn't calculate them, so one may still be lower."]}, "run_times": {"this_property": ["r²SCAN single point with band energies, 2 runs (8 atoms, 500 k-points): 9 s (bands at 64 k-points) and 14 s (bands at 150 k-points) on 4 vCPUs (AMD EPYC).", "r²SCAN single point with band energies (8 atoms, 500 k-points, bands at 320 k-points): 7 s on 16 vCPUs (AMD EPYC).", "BoltzTraP2, band interpolation and Boltzmann transport, 2 runs (8 atoms, 5 bands): 9 s (150 irreducible k-points) and 10 s (64 irreducible k-points) on 4 vCPUs (AMD EPYC).", "Together these used 4.7 vCPU-minutes."]}}